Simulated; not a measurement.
{"formula": "TiV5Sn2", "space_group": "P-4m2", "property": "plasma frequency and Fermi velocity", "method": {"name": "r²SCAN", "program": "The DFT code and BoltzTraP2 26.3.1", "known_error": "In our tests on 28 metals, its plasma frequencies missed the measured ones by 13% in the median and were mostly too high, most of all in the magnets Fe and FeSn, at 1.7 and 2.6 times the measured."}, "notes": ["BoltzTraP2 interpolated the bands from 447 irreducible k-points. The sums over the Fermi surface are at 300 K, without spin–orbit coupling, averaged over magnetic domains. The plasma frequency is Drude's, unscreened. All electrons are taken to have one mean free path λ, which isn't calculated. Correlations that make electrons heavier are left out.", "These are the figures of the magnetic order that is given, and can change much with that order.", "The remaining notes are on the crystal's structure and ground state.", "r²SCAN can give a metal moments that are too large, or that the real one lacks, and can choose the wrong order.", "r²SCAN's large moments on V made several metals' volumes over 5% too large in our tests."], "caution": "The crystal's structure or ground state is in some doubt; see the notes after the results.", "structure": {"cell": {"a": 5.061, "c": 5.077}, "sites": [["Ti", "1a", 0, 0, 0], ["V", "1d", 0, 0, 0.5], ["V", "4k", 0.2472, 0.5, 0.2482], ["Sn", "2g", 0, 0.5, 0.7454]], "relaxed_in": "r²SCAN", "starting_structure": "a calculated one from the Open Quantum Materials Database"}, "values": {"plasma_frequency_eV": 1.6, "rms_fermi_velocity_1e5_m_per_s": 1.8, "resistivity_times_mean_free_path_1e-16_ohm_m2": 37.7, "lowest_plasma_frequency_eV": 1.53, "highest_plasma_frequency_eV": 1.73, "resistivity_times_mean_free_path_along_best_axis_1e-16_ohm_m2": 35.1, "resistivity_times_mean_free_path_along_worst_axis_1e-16_ohm_m2": 39.2, "spin_polarisation_of_current_percent": -59}, "ground_state": {"method": "r²SCAN", "program": "dft", "energy_above_hull_meV_per_atom": 67, "magnetic_order": "ferrimagnetic", "kind_of_order_is_decided_in_this_method": false}, "notes_on_the_results": {"notes": ["The plasma frequency is 1.53 eV in the ab plane and 1.73 along c, with a root mean square of 1.60.", "The resistivity times λ is 39.2 × 10⁻¹⁶ Ω m² in the ab plane and 35.1 along c, with a harmonic mean of 37.7.", "The mean plasma frequency is 0.73 eV for the majority spin and 1.42 eV for the minority spin, which add in squares. In these sums the two spins have 0.09 and 0.40 states per eV and atom, with root-mean-square velocities of 1.90 and 1.78 × 10⁵ m/s. With one relaxation time, the current's spin polarisation is 59%, in favour of the minority spin.", "The remaining notes are on the crystal's structure and ground state.", "The magnetic order is undecided, since most of the net moment is that of V spins, alone or in chains or layers, on which the other spins' couplings largely cancel, and no order was obtained that differs only in that these alternate.", "In its magnetic order, a distortion strains the crystal by up to 0.9% and shifts atoms by up to 0.06 Å, which is averaged out in the structure that is given."]}, "run_times": {"this_property": ["r²SCAN single point with band energies, 3 runs (8 atoms, 700 k-points, spin-polarised): from 34 s (bands at 171 k-points) to 45 s (bands at 320 k-points) on 16 vCPUs (AMD EPYC), summing to 2.1 min.", "BoltzTraP2, band interpolation and Boltzmann transport, 2 runs (8 atoms, 12 bands): 5 s (171 irreducible k-points) and 6 s (447 irreducible k-points) on 4 vCPUs (Intel Xeon).", "Together these used 34 vCPU-minutes."]}}